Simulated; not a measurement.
{"formula": "Sc4CoNi2Rh", "space_group": "R-3m", "property": "Bader charges", "method": {"name": "r²SCAN, with Bader's analysis of the density", "program": "our DFT code", "known_error": "In our tests on over 100 crystals, our DFT code's and VASP's mean charges of an element differed by 0.01 e in the median, and by about 0.3 e at most, in perchlorates, where our DFT code's match a calculation with all the electrons."}, "notes": ["A Bader charge is not an oxidation state: in a salt it's usually smaller, and in an alloy it also counts how the atoms share the space.", "Our own script averages the atoms' charges, and gives any maximum of the density on a bond between two like atoms of a non-metal or metalloid to those atoms.", "Electrons between the atoms, as in an electride, count as an atom's unless the density has a maximum there.", "The remaining notes are on the crystal's structure and ground state.", "r²SCAN puts the magnetic metals Cr, Fe and Co too low in energy beside many of their compounds, so one that has been made can seem unstable, most of all where that element is among its competing phases.", "r²SCAN can give a metal moments that are too large, or that the real one lacks, and can choose the wrong order."], "caution": "The crystal's structure or ground state is in some doubt; see the notes after the results.", "structure": {"cell": {"a": 4.487, "c": 21.986}, "sites": [["Sc", "6c", 0, 0, 0.1237], ["Sc", "6c", 0, 0, 0.3738], ["Co", "3a", 0, 0, 0], ["Ni", "6c", 0, 0, 0.2498], ["Rh", "3b", 0, 0, 0.5]], "relaxed_in": "r²SCAN", "starting_structure": "a calculated one from the Alexandria database"}, "values": {"mean_charges_e": {"Sc": 1.5, "Co": -1.38, "Ni": -1.37, "Rh": -1.88}, "mean_basin_volumes_Å3": {"Sc": 10.7, "Co": 20.6, "Ni": 20.0, "Rh": 24.7}}, "ground_state": {"method": "r²SCAN", "program": "our DFT code", "energy_above_hull_meV_per_atom": 19, "magnetic_order": "ferromagnetic", "kind_of_order_is_decided_in_this_method": false}, "notes_on_the_results": {"notes": ["The remaining notes are on the crystal's structure and ground state.", "The magnetic order is undecided, since the lowest states are too close to rank with confidence."]}, "run_times": {"this_property": ["Our DFT code, r²SCAN single point with Bader charges (8 atoms, 864 k-points, spin-polarised): 37 s on 16 vCPUs (AMD EPYC)."]}}